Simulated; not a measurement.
{"formula": "BaSnBi", "space_group": "Cmcm", "property": "Bader charges", "method": {"name": "r²SCAN+rVV10, with Bader's analysis of the density", "program": "our DFT code", "known_error": "In our tests on over 100 crystals, our DFT code's and VASP's mean charges of an element differed by 0.01 e in the median, and by about 0.3 e at most, in perchlorates, where our DFT code's match a calculation with all the electrons."}, "notes": ["A Bader charge is not an oxidation state: in a salt it's usually smaller, and in an alloy it also counts how the atoms share the space.", "Our own script averages the atoms' charges, and gives any maximum of the density on a bond between two like atoms of a non-metal or metalloid to those atoms.", "Electrons between the atoms, as in an electride, count as an atom's unless the density has a maximum there.", "The values leave out spin–orbit coupling."], "structure": {"cell": {"a": 4.859, "b": 12.539, "c": 6.942}, "sites": [["Ba", "4c", 0, 0.3215, 0.25], ["Sn", "4a", 0, 0, 0], ["Bi", "4c", 0, 0.6108, 0.25]], "relaxed_in": "r²SCAN+rVV10", "starting_structure": "a calculated one from the Alexandria database"}, "values": {"mean_charges_e": {"Ba": 1.22, "Sn": -0.26, "Bi": -0.96}, "mean_basin_volumes_Å3": {"Ba": 29.6, "Sn": 34.5, "Bi": 41.7}}, "ground_state": {"method": "r²SCAN+rVV10", "program": "our DFT code", "energy_above_hull_meV_per_atom": 57, "magnetic_order": "none"}, "run_times": {"this_property": ["Our DFT code, r²SCAN+rVV10 single point with Bader charges (6 atoms, 400 k-points): 37 s on 4 vCPUs (Intel Xeon)."]}}